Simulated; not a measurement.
{"formula": "Ba3GdLuS6", "space_group": "R-3c", "property": "relaxed structure and formation energy", "method": {"name": "r²SCAN+rVV10", "program": "dft"}, "notes": ["A learned potential took the relaxation's first steps, and DFT finished it. No distortion of lower symmetry was looked for, except any that an order of spins or orbitals brings, so the crystal may be unstable against one.", "The hull is built from a list of measured and predicted phases of these elements, in the same method. Most of those were relaxed by a learned potential and then loosely by DFT, which in a few left the potential's cell as it was.", "Our list of phases has no other structure of this formula, so none was compared.", "The gap in r²SCAN+rVV10 is typically 20 to 30% too narrow, by our tests.", "r²SCAN+rVV10 can choose the wrong magnetic order, or give one to a crystal that really has none."], "caution": "Some of these results are doubtful; see the notes after them.", "values": {"formation_energy_eV_per_atom": -2.478, "energy_above_hull_meV_per_atom": 0, "cohesive_energy_eV_per_atom": 5.57, "band_gap_eV": 2.41, "gap_is_direct": false, "least_direct_gap_eV": 2.47, "density_g_per_cm3": 5.21, "volume_Å3_per_atom": 27.15, "magnetic_order": "ferromagnetic", "kind_of_order_is_decided_in_this_method": false, "net_moment_μB_per_formula_unit": 7.0, "dimensions_of_bonding": 3, "is_polar": false, "nearest_neighbours_Å": {"Lu–S": 2.65, "Gd–S": 2.8, "Ba–S": 3.14}, "neighbours": {"Ba": "8 S at 3.14 to 3.35 Å", "Gd": "6 S at 2.80 Å [GdS₆ trigonal prism]", "Lu": "6 S at 2.65 Å [LuS₆ octahedron, angles 86 to 94°]", "S": "1 Lu at 2.65 Å, 1 Gd at 2.80 Å and 4 Ba at 3.14 to 3.35 Å"}, "shortest_distances_of_other_pairs_Å": {"Gd–Lu": 3.5, "Ba–Lu": 3.99}, "lowest_mixture_of_other_formulas": [{"formula": "BaS", "space_group": "Fm-3m", "share_of_atoms": 0.364, "formation_energy_eV_per_atom": -2.448, "structure_is_from": "the Materials Project"}, {"formula": "BaGd2S4", "space_group": "Pnma", "share_of_atoms": 0.318, "formation_energy_eV_per_atom": -2.462, "structure_is_from": "the Materials Project"}, {"formula": "BaLu2S4", "space_group": "Pnma", "share_of_atoms": 0.318, "formation_energy_eV_per_atom": -2.457, "structure_is_from": "the Materials Project"}], "energy_above_that_mixture_meV_per_atom": -23}, "structure": {"cell": {"a": 12.154, "c": 14.005}, "sites": [["Ba", "18e", 0.3768, 0, 0.25], ["Gd", "6a", 0, 0, 0.25], ["Lu", "6b", 0, 0, 0], ["S", "36f", 0.0242, 0.1824, 0.3832]], "relaxed_in": "r²SCAN+rVV10", "before_relaxation": {"source": "a guess, made by putting other elements into another crystal's structure, and relaxing or resizing it with learned potentials", "space_group": "R-3c", "cell": {"a": 12.234, "c": 14.019}, "sites": [["Ba", "18e", 0.3758, 0, 0.25], ["Gd", "6a", 0, 0, 0.25], ["Lu", "6b", 0, 0, 0], ["S", "36f", 0.0233, 0.1815, 0.3838]]}}, "notes_on_the_results": {"notes": ["Through its 8 S, Ba shares faces with 4 Ba and 2 Lu, edges with 4 Ba and 3 Gd, and corners with 4 Ba, 2 Gd and 2 Lu. Through its 6 S, Gd shares faces with 2 Lu, edges with 9 Ba, and corners with 6 Ba. Through its 6 S, Lu shares faces with 6 Ba and 2 Gd, and corners with 6 Ba.", "The formation energy is relative to bcc Ba, ferromagnetic hcp Gd, hcp Lu (ferromagnetic in r²SCAN+rVV10, unlike the real metal; the moments lower that metal by about 25 meV per Lu atom) and orthorhombic S₈.", "The relaxed crystal is itself among the listed phases, one built by analogy with a form of Ba₃GdInS₆.", "The magnetic order is undecided, since the lowest states are too close to rank with confidence. The spins lie 7.0 Å or more apart and hardly couple, so they would be paramagnetic at all but the lowest temperatures.", "The gap depends on the order: in r²SCAN+rVV10 and on the same k-points, another state, with opposed spins and no net moment, has a gap that is 0.15 eV wider.", "The band gap is indirect, from Γ to a point near k = (0.33, 0.33, 0). Both edges of the gap belong to the majority spin. The least direct gap within one spin lies at a point near k = (0.28, 0.28, 0). Here k is in the reciprocal axes of the conventional cell."], "on_the_method": {"known_error": "On compounds with a large volume per atom in our tests, it missed measured formation enthalpies by 0.06 eV per atom and volumes by 1.7% on average. Its competing phases and elements may have used any of our builds. Put on one zero, their energies agreed within 0.13 meV per atom in nine of ten, but about one magnetic run in fifty ended in another state."}}, "run_times": {"relaxation_and_ground_state": ["The learned potential PET-OMat, first guess at the structure, which DFT may not use (22 atoms): 11 s on 4 vCPUs (Intel Xeon).", "r²SCAN+rVV10 single point, 8 runs (spin-polarised): from 5 s (22 atoms, 3×3×3 k-mesh, light settings) to 31 s (44 atoms, 8 k-points, light settings) on 16 vCPUs, summing to 2.1 min.", "r²SCAN+rVV10 single point (22 atoms, 16 k-points, spin-polarised, light settings): 26 s on 4 vCPUs (Intel Xeon).", "r²SCAN+rVV10 relaxation (22 atoms, 3×3×3 k-mesh, spin-polarised, 4 steps): 11 s on 16 vCPUs (AMD EPYC).", "r²SCAN+rVV10 single point with band energies, 2 runs (22 atoms, 80 k-points, spin-polarised): 18 s (bands at 15 k-points) and 23 s (bands at 27 k-points) on 16 vCPUs (AMD EPYC).", "Together these used 50 vCPU-minutes."]}}